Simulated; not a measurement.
{"material": "amorphous Ge₈As₅Se₇₁S₁₆", "family": "infrared chalcogenide glasses", "design": {"base": "Se", "second": "As", "second_percent": 5, "third": "S", "third_percent": 16, "fourth": "Ge", "fourth_percent": 8}, "nominal_atomic_percent": {"As": 5.0, "Ge": 8.0, "S": 16.0, "Se": 71.0}, "method": "One cell of this glass, which learned potentials quenched from the melt and DFT then relaxed. One cell's values scatter about the glass's. The melts were cooled under a load, which was chosen to bring six trial glasses near their measured densities. So fast a quench leaves more disorder than a real glass has, and the composition may really crystallise or unmix. VASP then calculated the cells in r²SCAN+rVV10 at one k-point, without spin. A cell counts as relaxed if no force is over 0.15 eV/Å. A learned potential proposes how the ions follow a strain or a field, and directions in which it slides are pinned. That can leave one cell's modulus a fifth too high. The moduli are Voigt's averages, an upper bound. Neighbours are counted within 0.4 Å of the sum of their covalent radii but not across four-membered rings, and their means are over the atoms. The mean bond length averages each kind of bond's median. The formation energy is from the elements' crystals and molecules, whose runs had their own cutoff and k-meshes, with no correction. The electrons' responses are plain r²SCAN's. The spectrum is of independent electrons on a finer mesh, with the empty bands raised by HSE06's shift. Tauc's line is fitted where α is 100,000 to 400,000 per cm. The index is at 1550 nm, from that spectrum alone. The index leaves out the defects' absorption, below the Tauc gap or under 0.25 eV in r²SCAN. A nearly gapless cell's index can be a fifth from the others'.", "check_against_measurements": {"summary": "Against measurements on chalcogenide films and glasses, this method's mean error, and its root-mean-square error in a change, were: density 3% low and 4% (32 cases, and 1 with no value); Young's modulus 14% low and 20% (32 cases); index 7% high and 11% (18 cases); dielectric constant κ 4% high and 24% (8 cases, and 2 with no value); Tauc gap 22% low and 29% (27 cases). Over amorphous materials of all sorts, they were 1% high and 2% for 50 bond lengths, and 1% high and 13% for 53 coordination numbers. Between like materials the Tauc gap did no better than predicting no change. There were too few cases to judge dielectric constant κ. No formation energy or thermal conductivity was compared.", "properties": {"density": {"bar": "met", "least_change_taken_as_resolved": "10%"}, "Young's modulus": {"bar": "missed, with an error in a change of 20%, against a bar of 13% and 44% for predicting no change", "least_change_taken_as_resolved": "22%"}, "refractive index": {"bar": "missed, with an error in a change of 11%, against a bar of 3.5% and 22% for predicting no change", "least_change_taken_as_resolved": "13%"}, "mean bond length": {"bar": "missed, with an error in a change of 2.7% among films, against a bar of 2% and 22% for predicting no change", "least_change_taken_as_resolved": "4%"}, "mean coordination number": {"bar": "missed, with an error in a change of 13% (15% among films), against a bar of 10% and 69% for predicting no change", "least_change_taken_as_resolved": "17%"}}, "failed": {"Tauc gap, between like materials": "an error in a change of 29%, against a bar of 9% and 24% for predicting no change"}}, "atoms_in_the_cell": {"As": 4, "Ge": 8, "S": 16, "Se": 70}, "density_g_per_cm3": 3.839, "youngs_modulus_gpa": 10.55, "mean_coordination": 2.204, "mean_bond_length_angstrom": 2.328, "formation_energy_ev_per_atom": 0.013, "bulk_modulus_gpa": 9.419, "shear_modulus_gpa": 4.017, "failures": [], "structure_from_the_learned_potential": {"cubic_cell_side_angstrom": 14.272, "positions_angstrom": {"As": [[2.442, 4.279, 6.26], [13.677, 5.298, 0.489], [1.913, 9.876, 12.621], [7.635, 10.592, 1.265]], "Ge": [[10.123, 1.229, 5.449], [13.304, 13.119, 1.751], [7.404, 3.126, 9.747], [12.675, 5.882, 8.823], [14.146, 5.88, 5.786], [12.905, 3.798, 11.55], [6.077, 6.169, 11.127], [11.921, 13.317, 5.137]], "S": [[8.715, 0.378, 6.991], [0.651, 12.617, 0.293], [11.727, 11.532, 1.683], [10.253, 3.358, 2.579], [5.818, 5.74, 6.147], [12.435, 4.942, 6.828], [7.903, 4.901, 10.988], [4.946, 1.408, 14.255], [9.474, 9.596, 10.759], [6.213, 6.538, 13.378], [12.152, 0.933, 6.333], [10.275, 14.006, 3.784], [2.971, 3.573, 1.726], [14.09, 2.148, 12.483], [0.805, 4.219, 4.638], [12.595, 11.538, 8.106]], "Se": [[1.478, 2.778, 7.902], [13.949, 12.827, 4.034], [7.165, 13.993, 5.55], [9.828, 7.37, 3.655], [9.443, 9.15, 0.592], [10.616, 5.389, 9.81], [3.329, 11.681, 12.749], [12.462, 0.866, 13.263], [1.986, 10.611, 5.292], [8.571, 8.672, 5.098], [5.473, 13.61, 0.535], [4.007, 9.491, 5.687], [9.475, 3.395, 4.626], [2.094, 5.616, 2.291], [11.254, 3.113, 9.935], [0.163, 5.005, 10.171], [3.587, 2.573, 3.541], [4.27, 10.023, 0.769], [6.984, 0.253, 11.775], [8.486, 8.346, 9.224], [8.637, 7.21, 1.641], [4.876, 12.276, 9.56], [11.163, 11.41, 6.372], [2.673, 6.762, 0.36], [3.656, 7.855, 4.025], [1.651, 13.277, 11.011], [8.189, 3.556, 13.806], [2.864, 1.528, 13.544], [10.779, 11.928, 14.006], [4.2, 5.036, 10.204], [3.125, 0.809, 11.308], [6.005, 4.541, 14.23], [8.757, 1.438, 10.757], [6.146, 5.199, 4.02], [10.732, 8.212, 11.885], [2.928, 13.512, 3.142], [6.184, 9.856, 13.743], [2.992, 9.063, 9.471], [12.658, 8.232, 8.622], [12.883, 8.669, 10.926], [1.893, 1.017, 6.416], [4.152, 0.455, 6.63], [12.72, 7.446, 1.127], [1.059, 10.127, 10.282], [8.835, 2.205, 1.282], [5.157, 8.24, 2.319], [1.0, 6.019, 13.098], [14.24, 10.603, 13.91], [14.195, 8.223, 2.781], [11.495, 12.181, 9.856], [1.708, 6.416, 7.171], [6.278, 8.276, 10.016], [12.611, 1.085, 1.332], [7.749, 12.368, 11.436], [12.341, 0.154, 10.146], [5.229, 13.45, 2.874], [8.983, 10.908, 4.297], [3.31, 7.418, 11.096], [5.944, 2.891, 3.817], [7.095, 11.687, 5.606], [2.277, 11.25, 3.065], [7.764, 5.734, 7.171], [11.798, 5.066, 13.235], [0.193, 14.236, 9.293], [4.053, 12.479, 7.429], [7.244, 12.034, 9.18], [8.628, 12.648, 0.368], [5.118, 2.724, 9.842], [8.177, 3.452, 7.489], [13.12, 7.793, 4.812]]}}, "structure_relaxed_by_dft": {"cubic_cell_side_angstrom": 14.413, "positions_angstrom": {"As": [[2.565, 4.842, 6.62], [13.895, 5.381, 0.618], [1.973, 10.126, 12.538], [7.741, 10.745, 1.106]], "Ge": [[10.178, 1.071, 5.514], [13.392, 13.139, 1.632], [7.362, 3.047, 10.04], [12.69, 5.861, 8.931], [14.27, 6.223, 6.005], [12.988, 3.842, 11.8], [6.217, 6.128, 11.518], [12.016, 13.345, 5.052]], "S": [[8.777, 0.186, 7.065], [0.731, 12.7, 0.27], [11.88, 11.487, 1.451], [10.327, 3.269, 2.794], [6.187, 5.861, 6.244], [12.569, 5.052, 6.863], [7.984, 4.789, 11.288], [4.941, 1.488, 14.247], [9.624, 9.631, 11.159], [6.413, 6.558, 13.75], [12.283, 0.831, 6.235], [10.278, 14.028, 3.794], [3.041, 3.655, 1.725], [14.202, 2.095, 12.537], [1.114, 4.801, 4.836], [13.08, 11.558, 7.823]], "Se": [[1.524, 3.166, 8.045], [14.026, 12.826, 3.925], [7.202, 14.214, 5.557], [9.879, 7.681, 3.881], [9.511, 9.16, 0.606], [10.645, 5.349, 9.942], [3.456, 11.809, 12.692], [12.622, 0.688, 13.184], [1.992, 10.579, 5.274], [8.511, 8.87, 5.323], [5.504, 13.852, 0.437], [4.012, 9.512, 5.811], [9.441, 3.229, 4.813], [2.295, 5.775, 2.153], [11.25, 3.088, 10.336], [0.029, 5.101, 10.351], [3.719, 2.922, 3.66], [4.401, 10.152, 0.987], [6.679, 14.383, 11.591], [8.653, 8.378, 9.608], [8.708, 7.35, 1.86], [4.4, 12.286, 9.022], [11.323, 11.478, 6.396], [2.761, 6.892, 0.193], [3.826, 7.861, 4.119], [1.436, 13.475, 10.805], [8.275, 3.498, 14.154], [2.824, 1.502, 13.657], [10.939, 11.853, 13.894], [4.273, 5.029, 10.698], [3.19, 0.443, 11.52], [6.129, 4.561, 0.174], [8.597, 1.243, 11.01], [6.578, 5.352, 4.123], [11.021, 8.261, 12.144], [3.03, 13.616, 3.243], [6.159, 9.95, 13.87], [3.406, 9.245, 9.73], [12.604, 8.227, 8.748], [13.036, 8.743, 11.0], [1.992, 1.547, 6.422], [4.25, 0.917, 6.66], [12.912, 7.519, 1.292], [1.287, 10.122, 10.049], [8.948, 2.126, 1.466], [5.348, 8.433, 2.484], [0.897, 6.188, 13.244], [0.064, 10.72, 13.891], [14.388, 8.347, 2.911], [12.326, 12.019, 9.804], [1.513, 6.809, 7.605], [6.436, 8.228, 10.358], [12.55, 0.884, 1.136], [7.299, 12.204, 11.097], [12.402, 0.007, 9.927], [5.313, 13.72, 2.772], [8.921, 11.069, 4.428], [3.222, 7.477, 11.245], [6.081, 3.083, 3.818], [6.889, 11.907, 5.411], [2.361, 11.345, 3.103], [8.038, 5.619, 7.413], [11.955, 5.055, 13.579], [0.184, 0.273, 9.191], [3.889, 13.014, 6.87], [6.759, 11.9, 8.837], [8.828, 12.698, 0.057], [5.038, 2.71, 10.238], [8.161, 3.294, 7.777], [13.273, 8.112, 4.963]]}}, "run_times": ["melt and quench on a learned NEP in LAMMPS, and an anneal on PET-MAD-S 1.6, 6 runs (98 to 102 atoms): 824 to 1,818 s each on 4 vCPUs (AMD EPYC).", "r²SCAN+rVV10 relaxation in VASP, 6 runs (98 to 102 atoms): 648 to 2,774 s each on 16 vCPUs (AMD EPYC, Intel Xeon).", "r²SCAN response to a field in VASP, 4 runs (98 to 102 atoms): 1,253 to 2,149 s each on 16 vCPUs (AMD EPYC, Intel Xeon).", "r²SCAN+rVV10 force constants in VASP, 4 runs (98 to 102 atoms): 404 to 1,145 s each on 16 vCPUs (AMD EPYC, Intel Xeon).", "r²SCAN+rVV10 elastic constants in VASP, 6 runs (98 to 102 atoms): 944 to 1,758 s each on 16 vCPUs (AMD EPYC, Intel Xeon).", "HSE06 levels in VASP, 4 runs (98 to 102 atoms): 226 to 284 s each on 16 vCPUs (AMD EPYC).", "r²SCAN optical spectrum in VASP, 4 runs (98 to 102 atoms): 528 to 1,400 s each on 16 vCPUs (AMD EPYC)."]}